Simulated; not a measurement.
{"fragment": "SiH3N(CH3)2", "formula": "SiC2H9N", "face": "CoSi₂(111)", "about": "Part of a network of reactions for the thermal atomic layer deposition of CoSi2 on itself. The slab was cut from the crystal at rev-vdW-DF2's lattice (a = 5.349 Å), and is 10.7 Å thick, with its lowest 50% of atoms held and Si outermost. In rev-vdW-DF2 it had the lowest surface energy of 18 endings of 9 low-index faces that aren't polar, each in its smallest cell, at chemical potentials midway between those of the film's equilibria with its two neighbouring solids. In rev-vdW-DF2's tests of this slab with Cl, CO and an adatom, a finer k-mesh than the energies' moved an energy of adsorption by up to 0.02 eV (1.6%), a wider cell (where the site was the same) by 0.01 eV (1.2%), and more held layers by 0.09 eV (7.5%), where the percentages are of those energies' mean size.", "method": "Plane-wave PAW DFT. rev-vdW-DF2 made the structures and vibrations, from starts that learned potentials proposed, and r²SCAN+rVV10, optB88-vdW and RPBE are single points on those structures. optB88-vdW is close kin to rev-vdW-DF2, so their agreement shows little, and RPBE has no dispersion, so it binds large fragments too weakly. A star marks what is adsorbed. Each fragment is alone in its cell on a clean face, where a film that grows is crowded and rough. Energies are electronic, with no zero-point energy unless they say so. The slab is Co36Si72, with its lowest 54 atoms held, in a cell of 1.12 nm² by 27.5 Å, with a dipole correction. Its k-mesh is 2×2 shifted for structures and 3×3 shifted for energies, which are extrapolated from a Gaussian smearing of 0.2 eV. Each energy had a search for lower electronic states. rev-vdW-DF2's also tested for a magnet, and the other methods have spin only where it found one. Free molecules and solids were relaxed in rev-vdW-DF2 too, in cells and meshes of their own, and each method has one cutoff for them and the slab. Atoms count as bonded within 1.22 times the sum of their covalent radii plus 0.1 Å, and hollows of different stacking aren't told apart. Wavenumbers are with the slab held still, so by the reduced mass the stretch of a bond to one of its atoms is too low, by up to about half where that atom is much the lighter.", "search": "The learned potential PET-MAD relaxed 112 starts, which were made by bringing the free molecule down onto the face, so a form that lies behind a barrier isn't among them. It then tried 64 changes to the lowest. Another learned potential relaxed 144 more starts. DFT relaxed 3 of the proposed structures.", "known_errors": ["Against 9 binding energies of H, O and small molecules on Ru, Rh and Ir, derived from measurements, the mean absolute error was 0.33 eV (29% of the mean size) in rev-vdW-DF2, 0.49 (43%) in r²SCAN+rVV10, 0.33 (29%) in optB88-vdW and 0.29 (25%) in RPBE. In rev-vdW-DF2, all of them were too strong. RPBE's error is mostly that of NH₃ and two alkanes, which it binds too weakly or not at all. In rev-vdW-DF2, 7 differences between them of over 0.2 eV (0.61 on average) were 25% off, and 100% had the right sign. So rev-vdW-DF2 missed our pass mark (0.2 eV and 25%, with differences under 50% off and 85% right in sign). Trends between faces are barely tested. No measured case had a halogen, a precursor or a large ligand, or was on Mo or a compound.", "A random 75 early fragments were searched again, about three times as hard and from another seed. In rev-vdW-DF2 that found a state over 0.1 eV lower (3% of a mean formation energy) in 6 of them, by at most 0.8 eV. The larger ones among them had had about 50 to 65 starts on PET-MAD, where later ones have 112."], "adsorption_energy_eV": {"reaction": "SiH3N(CH3)2(g) → SiH3N(CH3)2*", "rev-vdW-DF2": -1.0, "r²SCAN+rVV10": -1.15, "optB88-vdW": -1.03, "RPBE": 0.07, "range": "1.22 eV, 150% of their mean size (0.15 eV without RPBE)", "signs": "differ, but only by RPBE's"}, "formation_energy_eV": {"reaction": "2 CH4(g) + NH3(g) + SiH4(g) → SiH3N(CH3)2* + 3 H2(g)", "rev-vdW-DF2": 0.62, "r²SCAN+rVV10": 0.71, "optB88-vdW": 0.54, "RPBE": 2.2, "range": "1.66 eV, 163% of their mean size (0.17 eV without RPBE)", "signs": "agree"}, "desorption": {"about": "Whole, by detailed balance with an ideal gas, assuming that every collision sticks with no barrier, on 15 sites a nm². It may react sooner. The adsorbate's atoms vibrate harmonically on a rigid slab, with imaginary modes and those under 50 cm⁻¹ raised to that, which understates the entropy of what is loosely bound.", "°C": [200, 300, 400], "rev-vdW-DF2_zero_point_change_on_adsorbing_eV": 0.06, "free_energy_of_adsorption_at_10_Pa_eV": {"rev-vdW-DF2": [0.41, 0.69, 0.97], "r²SCAN+rVV10": [0.27, 0.55, 0.82], "optB88-vdW": [0.38, 0.66, 0.94]}, "log10_rate_constant_per_s": {"rev-vdW-DF2": [8.4, 10.0, 11.1], "r²SCAN+rVV10": [6.9, 8.8, 10.1], "optB88-vdW": [8.0, 9.7, 10.9], "range": [1.5, 1.2, 1.0]}, "unbound_at_this_structure_or_too_weakly_bound_for_a_rate_in": ["RPBE"]}, "in_rev-vdW-DF2": {"bonded": "N to 1 Si", "bonds_to_the_slab_Å": {"N5–Si(s)": [2.06]}, "own_bonds_Å": {"C1–N5": 1.49, "N5–C6": 1.49, "N5–Si10": 1.83, "Si10–H11": 1.48, "Si10–H12": 1.5, "Si10–H13": 1.48}, "bader_charge_e": -0.05, "bader_charges_e": {"C1": 0.26, "N5": -1.49, "C6": 0.26, "Si10": 2.7}, "work_function_eV": {"clean": 5.15, "with_it": 4.03}, "largest_move_of_a_slab_atom_Å": 0.14, "wavenumbers_cm-1": "62 77 87 124 181 226 235 263 274 289 339 412 597 633 669 853 871 894 923 993 1076 1096 1149 1204 1381 1406 1419 1427 1439 1447 2140 2191 2226 2919 2924 2995 2996 3021 3029", "structure_Å": "C1 0.00 0.00 2.67; H2 -0.98 0.18 2.20; H3 0.36 -0.99 2.37; H4 -0.10 0.04 3.76; N5 0.97 1.03 2.20; C6 2.34 0.67 2.70; H7 2.30 0.51 3.79; H8 2.67 -0.25 2.20; H9 3.04 1.48 2.47; Si10 0.47 2.65 2.90; H11 -1.01 2.75 2.82; H12 0.89 2.54 4.33; H13 1.23 3.72 2.21; Si(s) 1.02 1.11 0.14"}, "run_times": ["a search for a fragment's poses with the learned potential PET-MAD (121 atoms): 1,353 s on 16 vCPUs (AMD EPYC).", "relaxations with a learned potential, and not DFT (121 atoms): 13 s on one shared H100.", "rev-vdW-DF2 relaxation of a slab, 4 runs (108 to 121 atoms): 32 to 370 s each on 16 vCPUs (AMD EPYC).", "rev-vdW-DF2 single point on a slab, with a search for lower electronic states, 3 runs (108 to 121 atoms): 19 to 558 s each on 16 vCPUs (AMD EPYC).", "r²SCAN+rVV10 single point on a slab, with a search for lower electronic states, 2 runs (108 to 121 atoms): 115 to 237 s each on 16 vCPUs (AMD EPYC).", "optB88-vdW single point on a slab, with a search for lower electronic states, 2 runs (108 to 121 atoms): 45 to 74 s each on 16 vCPUs (AMD EPYC).", "RPBE single point on a slab, with a search for lower electronic states, 2 runs (108 to 121 atoms): 34 to 88 s each on 16 vCPUs (AMD EPYC).", "rev-vdW-DF2 force constants of an adsorbate by finite differences in the DFT code, 3 runs (121 atoms): 555 to 721 s each on 16 vCPUs (AMD EPYC, Intel Xeon)."]}